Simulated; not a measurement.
{"formula": "CuNb13O33", "space_group": "C2/m", "property": "point defect", "of": {"defect": "O vacancy", "site": ["O", "4i", 0.1959, 0, 0.5267]}, "method": {"name": "HSE06 supercell at one k-point, with the atoms held where r²SCAN left them after a search in PBEsol, and corrected for its size", "program": "VASP 6.6.1, with our DFT code for the band gap and the permittivities, and pydefect 0.10.1 for the correction", "known_error": "Seven anion vacancies' levels were 0.5 eV from measured ones on average."}, "notes": ["A shallow level's depth isn't the hybrid's own, since the model takes its mass and permittivity from the study in r²SCAN.", "The remaining notes are on the crystal's structure and ground state.", "r²SCAN binds monovalent Cu in oxides too weakly against divalent Cu and the metal, by about 0.1 eV for each Cu atom in our test against measurement. So it makes Cu₂O unstable against CuO and Cu, though the real one is stable.", "r²SCAN puts Cu's and Ag's filled d levels too high, so such a compound's gap is typically 0.8 to 1.5 eV too narrow, and can close."], "caution": "Some of these results are doubtful; see the notes after them.", "structure": {"cell": {"a": 22.619, "b": 3.811, "c": 15.502, "beta": 91.55}, "sites": [["Cu", "2a", 0, 0, 0], ["Nb", "2c", 0, 0, 0.5], ["Nb", "4i", 0.0694, 0, 0.7285], ["Nb", "4i", 0.088, 0, 0.1805], ["Nb", "4i", 0.1389, 0, 0.9665], ["Nb", "4i", 0.156, 0, 0.4082], ["Nb", "4i", 0.2242, 0, 0.6384], ["Nb", "4i", 0.2927, 0, 0.8726], ["O", "2d", 0, 0.5, 0.5], ["O", "4i", 0.0125, 0, 0.2116], ["O", "4i", 0.0345, 0, 0.6198], ["O", "4i", 0.0731, 0, 0.0486], ["O", "4i", 0.0825, 0, 0.4531], ["O", "4i", 0.102, 0, 0.8649], ["O", "4i", 0.129, 0, 0.2896], ["O", "4i", 0.1526, 0, 0.6931], ["O", "4i", 0.1821, 0, 0.113], ["O", "4i", 0.1959, 0, 0.5267], ["O", "4i", 0.2235, 0, 0.9307], ["O", "4i", 0.2512, 0, 0.3624], ["O", "4i", 0.2664, 0, 0.7637], ["O", "4i", 0.3201, 0, 0.5989], ["O", "4i", 0.3456, 0, 0.0028], ["O", "4i", 0.3884, 0, 0.8336], ["O", "4i", 0.4294, 0, 0.2536]], "relaxed_in": "r²SCAN", "starting_structure": "a measured one from the Crystallography Open Database"}, "values": {"host_band_gap_eV": 1.97, "stable_charges": [2, 1, 0], "further_charges_may_be_stable": true, "transition_levels": [{"charges": "+2/+1", "above_valence_band_eV": 1.97, "below_conduction_band_eV": 0.0, "kind": "shallow donor"}, {"charges": "+1/0", "above_valence_band_eV": 1.97, "below_conduction_band_eV": 0.0, "kind": "shallow donor"}]}, "ground_state": {"method": "r²SCAN", "program": "our DFT code", "energy_above_hull_meV_per_atom": 3, "magnetic_order": "none"}, "notes_on_the_results": {"notes": ["By its imaginary polar vibration the perfect crystal would distort at 0 K, and these numbers are for the undistorted form.", "Charges from +2 to 0 were calculated, in a supercell of 141 atoms whose images lie 11.4 Å apart. There, at one mean-value k-point, away from Γ, VASP relaxed eight defect structures with PBEsol, and then, with r²SCAN, the best at each charge that the defect held. A relaxation stops, often at its first step in the second functional, once it is predicted to gain under 4 meV more in the first or 8 meV in the second, and that gain is counted. One that runs out of steps may have up to 50 meV left. The size correction (after Kumagai and Oba) uses a static permittivity taken as 42 to over 200 by axis. In our DFT code's perturbation theory with r²SCAN a polar vibration is imaginary, at 131i cm⁻¹, so the crystal has no static permittivity of its own, and that vibration is taken as real and very soft. Of three sites it is on the one that is lowest at a charge of +2, by 1.40 and 3.54 eV in PBEsol. Its other charges were started only there, and on another site its levels may differ. Of the 17 sites that O has, only three were calculated.", "VASP then ran HSE06 on two of the defect's structures and on the perfect cell, with the atoms held. Those are the states that were stable in r²SCAN or might become so, and the hybrid hasn't tested any other charge. The valence-band top is the perfect cell's highest level, moved by r²SCAN's step from its k-point to the true top, and the gap of 2.0 eV is HSE06's by our DFT code.", "As the Fermi level rises through the gap, the defect's charge goes from +2 to +1, then 0. (+2/+1) is shallow: no deeper state of its electron was found, and a hydrogen-like model with a calculated band mass of 0.83 free-electron masses binds it by under 0.01 eV. (+1/0) is shallow: no deeper state of its electron was found, and a hydrogen-like model with a calculated band mass of 0.83 free-electron masses binds it by under 0.01 eV. No negative state was found to be stable in the gap.", "Counting from the valence-band top, the study from r²SCAN's energies, in the same gap, has (+2/+1) shallow, under 0.01 eV from the conduction-band bottom by a hydrogen-like model; (+1/0) shallow, under 0.01 eV from the conduction-band bottom by a hydrogen-like model.", "At a charge of +2, its 2 nearest Nb (at first 1.83 to 2.02 Å away) move about 0.3 Å outwards.", "In HSE06 some of the charge is in a band at a charge of +1, so that state is left out.", "No run was made at a negative charge, since the search stops where PBEsol shows no level of the defect's own for more electrons, so such a state isn't ruled out.", "These further numbers aren't settled. A state at a charge of +1 isn't counted, since some of the charge is in a band. If it is counted, then by HSE06's own states, at +2 and +1, (+2/+1) lies 0.03 eV inside the conduction band. The energy of so spread an electron depends on the cell. At its one k-point, the perfect crystal's lowest empty level lies 0.04 eV above the conduction-band bottom, and the electron gains up to 0.07 eV by exchange with itself."]}, "run_times": {"this_property": ["Our DFT code, r²SCAN single point (47 atoms, 20 k-points): 11 s on 16 vCPUs (AMD EPYC).", "Our DFT code, HSE06 single point with band energies (47 atoms, 20 k-points, bands at 3 k-points): 8.5 min on 32 vCPUs (Intel Xeon).", "Our DFT code, r²SCAN single point with band energies (47 atoms, 40 k-points, bands at 4 k-points): 11 s on 16 vCPUs (AMD EPYC).", "Our DFT code, r²SCAN DFPT Γ-point phonons, permittivity and Born charges with their ground state (47 atoms, 40 k-points, further k-points of its own for the field's response): 9.4 min on 16 vCPUs (AMD EPYC).", "pydefect, finite-size charge corrections, 9 runs: 3 to 6 s each on 4 vCPUs, summing to 35 s.", "Its runs, timed or not, include those on the perfect crystal, and the semilocal search for the defect's structures."]}}